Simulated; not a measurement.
{"formula": "Sr3Re2O9", "space_group": "R-3m", "property": "orbital make-up of the electronic states", "method": {"name": "r²SCAN, with Löwdin's projections of the states", "program": "our DFT code", "known_error": "In our tests on 61 crystals, our DFT code and VASP agreed within 0.05 eV on a centre and 1 point on a share nine times in ten, but another choice of orbitals often changes a share by 10 to 60% of itself, and typically moves a centre by 0.1 eV, or by 0.3 for an early metal's d and 0.7 for a metal's p."}, "notes": ["Our DFT code projects the states on free atoms' orbitals, made orthogonal by Löwdin's method, and our own script averages over energy, so counts and shares are approximate.", "A shell's centre is the mean energy of the middle 80% of its filled states, over all its element's atoms, and its marks are the means around their 10% and 90% points. Its count includes its share of the bonds, so a formally empty shell has one too.", "What a shell has below the lowest energy that is counted, as in the 2s bands of N, O and F, is left out, so its count can be short.", "Energies are from the Fermi level, and states are counted down to −12 eV. A shell may have gaps between its marks, so its centre is a mean and needn't be a level. Weight in a distant band can pull a mark far out, and the centre too.", "Densities of states are of both spins, and are converged to about 5%, except beside narrow peaks and in dips. Those at the Fermi level are averaged over about 0.1 eV, so beside a steep edge they take in its tail.", "The rest of the states lies in shells that aren't named, such as most elements' outer s, or in no orbital, as between the atoms. Most metals' empty p shells aren't projected on, so their neighbours' counts and shares take in part of that weight.", "The empty d shell of Sr is projected on for the shares, and not for the counts.", "The d shell of Sr is wide enough to take in part of the neighbours' states, so its weight at the Fermi level can be too high.", "These states are calculated without spin–orbit coupling, which would split Re 5d."], "values": {"filled_shells": {"Re 5d": {"electrons_per_atom": 4.1, "centre_eV": -6.47, "lower_mark_eV": -8.4, "upper_mark_eV": -1.0}, "O 2p": {"electrons_per_atom": 5.0, "centre_eV": -4.91, "lower_mark_eV": -7.8, "upper_mark_eV": -3.1}}, "states_at_the_fermi_level_per_eV_per_atom": 0.33, "mean_states_per_eV_per_atom_in_ranges_from_the_fermi_level": {"−1.5 to 0 eV": 0.095, "−0.3 to 0 eV": 0.42, "0 to 0.3 eV": 0.3, "0 to 1.5 eV": 0.48}, "shares_at_the_fermi_level_percent": {"Re 5d": 58, "O 2p": 35, "Sr 4d": 4, "the rest": 3}, "states_at_the_fermi_level_per_eV_per_atom_of_its_element": {"Sr 4d": 0.061, "Re 5d": 1.34, "O 2p": 0.18}}, "structure": {"cell": {"a": 5.522, "c": 20.062}, "sites": [["Sr", "3a", 0, 0, 0], ["Sr", "6c", 0, 0, 0.2084], ["Re", "6c", 0, 0, 0.3936], ["O", "9e", 0.5, 0, 0], ["O", "18h", 0.1643, 0.8357, 0.5598]], "relaxed_in": "r²SCAN", "starting_structure": "a calculated one, made by putting other elements into a structure from the Materials Project or the Crystallography Open Database and relaxing it with the learned potential PET-OMat"}, "ground_state": {"method": "r²SCAN", "program": "our DFT code", "energy_above_hull_meV_per_atom": 7, "magnetic_order": "none"}, "notes_on_the_results": {"notes": ["Within 1.5 eV of the Fermi level the density of states, per eV and atom and averaged over about 0.1 eV, is highest (1.23) at +1.05 eV. It stays above half of that from +0.78 to +1.23 eV. Unaveraged, it is under 0.002, as in a gap or a very light band, from about −2.63 to −0.63 eV."]}, "run_times": {"this_property": ["Our DFT code, r²SCAN single point with density of states, 2 runs (14 atoms, 8×8×8 k-mesh, 14×14×14 k-mesh for the density of states): 41 to 45 s each on 16 vCPUs (Intel Xeon).", "Of these, the runs added for the analysis of the shells (methods run: r²SCAN) used 11 vCPU-minutes.", "Of these, the runs added for the analysis of the Fermi level (methods run: r²SCAN) used 12 vCPU-minutes.", "A calculation may also rest on runs that weren't added for it."]}}